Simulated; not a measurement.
{"formula": "Tl3CdNi2F9", "space_group": "P-3m1", "property": "band gap", "method": {"name": "HSE06, without phonons or spin–orbit coupling, but for the values that name the coupling", "program": "dft", "known_error": "In our tests on 44 magnetic insulators of 3d metals, HSE06 missed the measured gap, mostly an edge of absorption, by 0.7 eV on average, and was usually too wide."}, "notes": ["Excitations within a partly filled d shell can absorb light far below this gap.", "That is with the moments along c, and is only an estimate, since a magnet's band edges may be other states in the two methods.", "The remaining notes are on the crystal's structure and ground state.", "r²SCAN+U can choose the wrong magnetic order, or give one to a crystal that really has none."], "values": {"band_gap_eV": 4.66, "gap_type": "indirect", "valence_top_at": "M", "conduction_bottom_at": "L", "least_direct_gap_eV": 4.8, "least_direct_gap_at": "L", "band_gap_with_spin_orbit_eV": 4.56, "sizes_of_the_largest_moments_within_atomic_spheres_μB": {"Ni": 1.76}}, "structure": {"cell": {"a": 5.909, "c": 7.281}, "sites": [["Tl", "1a", 0, 0, 0], ["Tl", "2d", "1/3", "2/3", 0.3276], ["Cd", "1b", 0, 0, 0.5], ["Ni", "2d", "1/3", "2/3", 0.8439], ["F", "3e", 0.5, 0, 0], ["F", "6i", 0.1747, 0.8253, 0.6815]], "relaxed_in": "r²SCAN+U (U = 2.4 eV on Ni)", "starting_structure": "a calculated one from the Alexandria database"}, "ground_state": {"method": "r²SCAN+U", "program": "dft", "energy_above_hull_meV_per_atom": 0, "band_gap_eV": 3.86, "band_gap_with_spin_orbit_eV": 3.77, "magnetic_order": "antiferromagnetic"}, "notes_on_the_results": {"notes": ["The gap with spin–orbit coupling is HSE06's, less the 0.10 eV that the coupling takes from the gap in r²SCAN+U on this structure."]}, "run_times": {"this_property": ["HSE06 single point with band energies (15 atoms, 36 k-points, bands at 2 k-points, spin-polarised): 78 s on 16 vCPUs (Intel Xeon)."]}}